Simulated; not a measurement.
{"series": "Capture at the levels of Ag_Si in silicon", "what_changes": "the charge", "about": "These values are gathered from the members' own records, and the series may have further members that aren't given here. A pair of members is compared in the methods that have both. The methods disagree on it if two put it in opposite orders, each by more than any stated margin, and it's otherwise too close to tell if one is within that margin. Signs are counted likewise. A percentage is null where the mean size is within the margin. Agreement between methods doesn't show that they're right.", "quantities": [{"quantity": "the level above the valence band, in eV", "methods_and_checks": ["DFT, in supercells of 120 to 224 sites, with the screened hybrid HSE06, r²SCAN with 1/ε∞ of exact exchange (DD-r²SCAN), the middle-range hybrid HISS and plain r²SCAN. Each has its own band edges and its own curves, along the line between the two charges' minima. A small v is a vacancy. HSE06's levels passed their lab check, missing 55 measured ones, mostly in Si, Ge and GaN, by 0.13 eV on average (10% of the gap), while HISS's and r²SCAN's failed it. HSE06's differences within a host missed by 0.14 eV, nearly their own mean size, its only three in oxides were about 0.4 eV too shallow, and no gate oxide or silicon nitride was checked."], "members": [{"member": "(+1/0)", "note": "Its own record has further notes.", "HSE06": 0.28, "DD-r²SCAN": 0.26, "HISS": 0.38, "r²SCAN": 0.15}, {"member": "(0/-1)", "note": "Its own record has further notes.", "HSE06": 0.66, "DD-r²SCAN": 0.66, "HISS": 0.84, "r²SCAN": 0.48}], "agreement": {"margin": 0.03, "all methods": {"on_each_member's_sign": {"agree": 2, "disagree": 0}, "on_each_pair's_order": {"agree": 1, "disagree": 0}}, "DD-r²SCAN against HSE06": {"on_each_member's_sign": {"agree": 2, "disagree": 0}, "on_each_pair's_order": {"agree": 1, "disagree": 0}, "mean_difference": -0.01, "mean_absolute_difference_as_percent_of_the_mean_size": 2.1, "mean_absolute_difference_in_changes_between_members_as_percent_of_their_mean_size": 5.3}, "HISS against HSE06": {"on_each_member's_sign": {"agree": 2, "disagree": 0}, "on_each_pair's_order": {"agree": 1, "disagree": 0}, "mean_difference": 0.14, "mean_absolute_difference_as_percent_of_the_mean_size": 29.8, "mean_absolute_difference_in_changes_between_members_as_percent_of_their_mean_size": 21.1}, "r²SCAN against HSE06": {"on_each_member's_sign": {"agree": 2, "disagree": 0}, "on_each_pair's_order": {"agree": 1, "disagree": 0}, "mean_difference": -0.155, "mean_absolute_difference_as_percent_of_the_mean_size": 33.0, "mean_absolute_difference_in_changes_between_members_as_percent_of_their_mean_size": 13.2}}}, {"quantity": "the mean of the two charges' relaxation energies, in eV", "methods_and_checks": ["DFT, in supercells of 120 to 224 sites, with the screened hybrid HSE06, r²SCAN with 1/ε∞ of exact exchange (DD-r²SCAN), the middle-range hybrid HISS and plain r²SCAN. Each has its own band edges and its own curves, along the line between the two charges' minima. A small v is a vacancy. These missed their lab check: 20 in HSE06, mostly in GaN, were too large by 0.17 eV on average (53% of their mean), as an offset and not a factor, though changes within a host were good to 28%."], "members": [{"member": "(+1/0)", "note": "Its own record has further notes.", "HSE06": 0.09, "DD-r²SCAN": 0.08, "HISS": 0.11, "r²SCAN": 0.03}, {"member": "(0/-1)", "note": "Its own record has further notes. In HSE06 and DD-r²SCAN Ag_Si(-1) changes its electronic state on the way to the conduction band, probably as its remaining hole hops to the carrier's atom.", "HSE06": 0.1, "DD-r²SCAN": 0.1, "HISS": 0.12, "r²SCAN": 0.06}], "agreement": {"margin": 0.03, "all methods": {"on_each_member's_sign": {"agree": 1, "disagree": 0, "too_close_to_tell": 1}, "on_each_pair's_order": {"agree": 0, "disagree": 0, "too_close_to_tell": 1}}, "DD-r²SCAN against HSE06": {"on_each_member's_sign": {"agree": 2, "disagree": 0}, "on_each_pair's_order": {"agree": 0, "disagree": 0, "too_close_to_tell": 1}, "mean_difference": -0.005, "mean_absolute_difference_as_percent_of_the_mean_size": 5.3, "mean_absolute_difference_in_changes_between_members_as_percent_of_their_mean_size": null}, "HISS against HSE06": {"on_each_member's_sign": {"agree": 2, "disagree": 0}, "on_each_pair's_order": {"agree": 0, "disagree": 0, "too_close_to_tell": 1}, "mean_difference": 0.02, "mean_absolute_difference_as_percent_of_the_mean_size": 21.1, "mean_absolute_difference_in_changes_between_members_as_percent_of_their_mean_size": null}, "r²SCAN against HSE06": {"on_each_member's_sign": {"agree": 1, "disagree": 0, "too_close_to_tell": 1}, "on_each_pair's_order": {"agree": 0, "disagree": 0, "too_close_to_tell": 1}, "mean_difference": -0.05, "mean_absolute_difference_as_percent_of_the_mean_size": 52.6, "mean_absolute_difference_in_changes_between_members_as_percent_of_their_mean_size": null}}}]}